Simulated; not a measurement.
{"property": "capture of carriers at a defect's level", "host": "bixbyite In₂O₃", "formula": "In2O3", "space_group": "Ia-3", "defect": "Sc on a site of In", "symbol": "Sc_In", "level": "(+1/0)", "lies_on": "site 2 of In's 2 kinds (6 O at a mean 2.19 Å in the crystal)", "series": ["Capture at the levels of Sc_In in bixbyite In₂O₃", "Capture at the (+1/0) level of Sc_In in bixbyite In₂O₃, alone and with a neighbouring defect", "Capture at the (+1/0) level of defects on a site of In in bixbyite In₂O₃", "Capture at the (+1/0) level of Sc on a cation's site, in several hosts"], "method": "Every value is calculated by DFT, and not measured, in our plane-wave PAW DFT code. Each is under its method's name: the screened hybrid HSE06; DD-r²SCAN, which is r²SCAN with a share of 1/ε∞ = 0.232 of unscreened exact exchange; the middle-range hybrid HISS; or plain r²SCAN, whose gap is too narrow. The cell has 160 sites, on r²SCAN's lattice, with one mean-value k-point and smooth cutoffs centred on 510 eV (HSE06 and HISS) and 540 eV (DD-r²SCAN and r²SCAN). Each charge's start came from a search of many sites, shapes and spins in r²SCAN and HSE06. HSE06 relaxed those starts. To find two states that a downhill path joins, one charge's structure is then given the other charge and relaxed. Each method relaxed both states at those spins, and followed each along the line through the minima, with closed shells kept unpolarised. Lower electronic states were searched for at both minima's structures, and not at the other points. The points take a looser SCF tolerance than the default, which moved a test's energy by under 0.2 meV. Where the carrier leaves its orbital on the defect, the difference of the two curves is extended as a straight line. Levels have Kumagai and Oba's correction (Phys. Rev. B 89, 195205), and count from that method's own band edges. The ions beyond the cell are added, as a second vibration that a point charge displaces, to the relaxation energies, Huang–Rhys factors, light, barriers and cross-sections. Cross-sections follow Alkauskas, Yan and Van de Walle (Phys. Rev. B 90, 075202), on each method's anharmonic curves. All take HSE06's electron–phonon coupling with the bands within 26 meV of the edge, uncorrected for the cell's charge, and a point charge's Sommerfeld factor at HSE06's harmonic mean mass. That analysis is by our own code. There is no spin–orbit coupling, dispersion term, vibrational entropy or narrowing of the gap by vibrations.", "lab_check": {"result": "This kind missed most of the marks that were set before it was compared with measurements. Only its levels passed. The figures are HSE06's, mostly for Si, Ge and GaN, and no gate oxide or silicon nitride was checked.", "levels": "Passed in HSE06 and DD-r²SCAN, and missed in the other two. 55 of 57 were found, and missed by 0.13 eV on average (10% of the gap), and by up to 0.67. DD-r²SCAN's missed by 0.13, HISS's by 0.18 and r²SCAN's by 0.28. Differences within a host missed by 0.14 eV, which is 90% of their mean size, though those over 0.2 eV had the right sign in 93% of pairs. The only three in oxides (Ga₂O₃ and ZnO) were all about 0.4 eV too shallow (34 to 71% of their depth). HSE06's gaps of GaN and AlN are 8% too narrow, and the other hybrids' 5 to 16% too wide. Oxides' gaps may be further off.", "relaxation_energies": "Missed. 20 were too large by 0.17 eV on average (53% of the measured mean), as an offset and not a factor, and the other hybrids' were larger still. In GaN about 0.07 eV of that comes from how the measured ones are defined. Changes within a host were good to 28%, and those over 0.1 eV had the right sign in 96% of pairs. Ten phonon energies were 37% too low, largely as they leave out the ions beyond the cell.", "light": "Missed. All 16 energies were too low, by 0.45 eV on average (17%; DD-r²SCAN's missed by 12% and HISS's by 11%) and by up to 1.3 in ZnO, though changes over 0.2 eV within a host all had the right sign. Ten widths in GaN were within 11% on average, but their order was unreliable.", "cross_sections": "Missed badly. 30 of 44 got a value. The 16 that release under three times their relaxation energy were off by a median factor of 10, and by up to 10⁵. The other 14 were off by a median factor of about 6,000, and by up to 10¹⁰ or more, nearly all too low, as were all 7 at attractive centres.", "barriers": "Missed. The cross-sections' own had a value for only 11, which missed by 0.02 eV on average, or as much as their size. Of the 16 classical barriers on the curves, 8 were under 0.1 eV, and the rest were 0.12 to 2.3 eV. So a high barrier or a small cross-section here doesn't show that the real capture is slow."}, "known_error": "A random sample, of 69 levels of 25 defects, was repeated in HSE06 in a cell about twice as large, at one k-point. In gaps over 2 eV the levels moved by 0.3% of the gap on average, the relaxation energies by 1.5% of their mean and the barriers by 5% of theirs. In narrower gaps those were 1.3%, 7% and 27%, the last mostly in a few cases. Cross-sections typically moved under twofold, but at worst by over 10⁵ (in Ge). By the later, fuller set of those repeats, about one in nine distances between the minima, and one in seven Huang–Rhys factors, moved by 10% or more. Searching 26 crossings in all coordinates changed their barriers by about 20% of their mean, and lowered 5 by over 0.1 eV. In a small cell, VASP's HSE06 repeated 172 sums of the two relaxation energies to 0.3% of their mean in the wider gaps, and to 0.5% in the narrower. In one more it ended in another electronic state, and was 55% higher. A barrier that rests on an extended curve is rough. Searching 47 defects again, with three times the random moves, found a state that was over 0.1 eV lower at 5 of their 154 stable charges (3%), all in oxides.", "definitions": "Q is the mass-weighted distance along the straight line from the higher charge's minimum (x = 0) to the lower's (x = 1). A charge's relaxation energy is its energy at the other's structure above its own minimum. Its phonon energy is from the cell's curvature along Q about that minimum, and its Huang–Rhys factor counts the phonons in its relaxation. A barrier on the curves is the least classical energy at which the two states meet, with the carrier at its band's edge. Tunnelling or a crossing off the line can make a real activation energy far lower, and a repulsive centre's field adds to it. Marcus's is (released − λ)²/4λ, for the mean relaxation energy λ, where the two are within twofold. A capture is inverted if it releases more than the final charge's relaxation energy. Light's energies are vertical ones, between the level and that band's edge. They're given where they lie in the gap and both charges keep the carrier on the defect, and don't show that it glows. A width is at half height, for a Gaussian. It takes one vibration along the line for all those in the cell, and so is narrower than they would give wherever soft and stiff ones both take part. A cross-section is for direct capture by many phonons alone, into one final structure, and is the coefficient over √(3kT/m), with the density-of-states mass. It leaves out capture through excited or hydrogen-like states, other vibrations, Auger capture and light, so a real one can be far larger. The carrier is taken to be in its band, though many oxides trap holes by themselves. A host's atom between the sites, with an empty site beside it, has sometimes just swung aside by about 1 Å, with its bonds whole. A small v is a vacancy.", "notes_with_values_in_HSE06_unless_they_name_another_method": ["In this host HSE06 traps a hole with no defect, about 0.12 eV from its band's edge. So a defect binds one only by as much as its level is deeper than that.", "Some of these results are doubtful; see the notes after them."], "band_gap_eV": {"HSE06": 2.6, "DD-r²SCAN": 3.52, "HISS": 3.55, "r²SCAN": 1.67}, "level_above_valence_band_eV": {"HSE06": 0.18, "DD-r²SCAN": 0.68, "HISS": 0.62}, "distance_between_the_minima_u½Å": {"HSE06": 2.72, "DD-r²SCAN": 3.0, "HISS": 3.19}, "longest_move_of_an_atom_Å": {"HSE06": 0.2, "DD-r²SCAN": 0.24, "HISS": 0.26}, "part_of_each_relaxation_energy_from_ions_beyond_the_cell_eV": 0.22, "states": [{"charge": 1, "net_spin_μB": 1, "structure_in_HSE06": "One Sc lies on a 6-fold site of In, with 6 O at 2.06 to 2.20 Å.", "relaxation_is_a_rough_one_from_an_extended_curve_in": "HSE06, DD-r²SCAN and HISS", "relaxation_energy_eV": {"HSE06": 0.78, "DD-r²SCAN": 0.87, "HISS": 1.09}, "phonon_energy_meV": {"HSE06": 25, "DD-r²SCAN": 27, "HISS": 28}, "Huang_Rhys_factor": {"HSE06": 25.0, "DD-r²SCAN": 27.0, "HISS": 34.0}}, {"charge": 0, "net_spin_μB": 0, "structure_in_HSE06": "One Sc lies on a 6-fold site of In, with 6 O at 2.09 to 2.20 Å.", "relaxation_energy_eV": {"HSE06": 1.13, "DD-r²SCAN": 1.31, "HISS": 1.44}, "phonon_energy_meV": {"HSE06": 34, "DD-r²SCAN": 35, "HISS": 35}, "Huang_Rhys_factor": {"HSE06": 30.0, "DD-r²SCAN": 35.0, "HISS": 38.0}}], "electron_capture": {"reaction": "Sc_In(+1) + e⁻ → Sc_In(0)", "centre": "attractive", "energy_released_eV": {"HSE06": 2.43, "DD-r²SCAN": 2.84, "HISS": 2.92}, "Marcus's_barrier_eV": {"HSE06": 0.57, "DD-r²SCAN": 0.7, "HISS": 0.54}, "emitted_light_eV": {"HSE06": 1.3, "DD-r²SCAN": 1.53, "HISS": 1.48}, "its_width_at_0_K_eV": {"HSE06": 0.52, "DD-r²SCAN": 0.53, "HISS": 0.54}, "doubts_on_the_cross_section": "An attractive centre often captures much faster through its hydrogen-like states.", "direct_multiphonon_cross_section_at_300_K_cm²": {"HSE06": 1.3e-19, "DD-r²SCAN": 7.3e-21, "HISS": 1.4e-20}, "its_range_among_the_hybrids_in_decades": 1.3, "in_HSE06": {"coupling_eV_per_u½Å": 0.0071, "coupling_taken_at": "Sc_In(+1)", "Sommerfeld_factor_at_300_K": 7.3, "coefficient_at_300_K_cm³_per_s": 3.3e-12, "cross_section_cm²": {"150 K": 1.1e-20, "450 K": 7.3e-19}, "its_activation_energy_near_300_K_eV": 0.11}}, "hole_capture": {"reaction": "Sc_In(0) + h⁺ → Sc_In(+1)", "centre": "neutral", "energy_released_eV": {"HSE06": 0.18, "DD-r²SCAN": 0.68, "HISS": 0.62}, "barrier_rests_on_an_extended_curve_in": "HSE06, DD-r²SCAN and HISS", "barrier_on_the_curves_eV": {"DD-r²SCAN": 0.02, "HISS": 0.07}, "Marcus's_barrier_eV": {"HSE06": 0.16, "DD-r²SCAN": 0.04, "HISS": 0.08}, "absorbed_light_that_frees_the_carrier_eV": {"HSE06": 1.31, "DD-r²SCAN": 1.99, "HISS": 2.06}, "direct_multiphonon_cross_section_at_300_K_cm²": {"HSE06": 6e-17, "DD-r²SCAN": 8.3e-15, "HISS": 1.1e-15}, "its_range_among_the_hybrids_in_decades": 2.1, "in_HSE06": {"coupling_eV_per_u½Å": 0.015, "coupling_taken_at": "Sc_In(+1)", "Sommerfeld_factor_at_300_K": 1.0, "coefficient_at_300_K_cm³_per_s": 3.1e-10, "cross_section_cm²": {"150 K": 6.6e-18, "450 K": 1.6e-16}, "its_activation_energy_near_300_K_eV": 0.07}}, "agreement_between_methods": {"the_level_lies": {"in the gap's lower half": "HSE06, DD-r²SCAN and HISS"}, "the_lower_barrier_on_the_curves_is": {"the hole's": "HSE06, DD-r²SCAN and HISS"}, "the_electron's_capture_is": {"inverted": "HSE06, DD-r²SCAN and HISS"}, "the_hole's_capture_is": {"not inverted": "HSE06, DD-r²SCAN and HISS"}, "range_of_λ_among_the_hybrids_as_percent_of_its_mean": 28}, "atoms_in_HSE06": {"orbital_that_takes_the_carrier": "By Löwdin's projections at x = 0.5 and one k-point, which can make like atoms differ, it has 48% on O5 (mostly p), 13% on O4 (mostly p) and 10% on O7 (mostly p), and 6% on the half of the atoms that is furthest from the defect.", "bonds_and_near_distances_that_change_most_Å_from_+1_to_0": ["In4–O5 2.526 → 2.240", "In3–O5 2.346 → 2.199", "In1–O4 2.274 → 2.180", "In2–O4 2.281 → 2.198", "In6–O7 2.306 → 2.223", "In5–O5 2.211 → 2.147"], "columns": "atom | place at x = 0, in Å from the defect's middle | move to x = 1, in Å | moments at x = 0 and 1, in μB | Bader charges likewise", "nearest_atoms": ["Sc1 | 0.00 0.00 0.00 | -0.07 0.10 0.07 | 0.00 0.00 | 2.17 2.17", "O1 | 1.47 -0.87 1.15 | -0.01 0.03 0.01 | 0.01 0.00 | -1.34 -1.35", "O2 | 1.47 1.02 -1.04 | -0.01 0.01 0.02 | 0.00 0.00 | -1.35 -1.35", "O3 | -0.80 -1.23 -1.48 | 0.00 0.01 0.02 | 0.00 0.00 | -1.34 -1.35", "O4 | -1.25 1.49 -0.97 | -0.03 0.01 -0.14 | 0.11 0.00 | -1.29 -1.35", "O5 | -0.62 1.34 1.63 | -0.18 0.07 -0.03 | 0.70 0.00 | -0.91 -1.35", "O6 | -1.27 -1.30 1.25 | 0.00 -0.01 0.01 | 0.00 0.00 | -1.34 -1.35", "In1 | -2.26 0.09 -2.44 | 0.01 0.01 -0.01 | 0.00 0.00 | 1.98 1.98", "In2 | 0.30 2.29 -2.45 | -0.02 -0.01 -0.01 | 0.00 0.00 | 1.97 1.97", "In3 | -2.30 0.02 2.61 | 0.05 0.07 0.00 | 0.00 0.00 | 1.97 1.98", "In4 | -2.33 2.69 0.36 | 0.08 -0.07 0.04 | 0.01 0.00 | 1.95 1.97", "O7 | 1.33 1.43 3.53 | 0.07 0.01 0.05 | 0.10 0.00 | -1.27 -1.31", "In5 | 0.32 3.07 2.63 | -0.04 -0.10 -0.03 | 0.00 0.00 | 1.98 1.97", "In6 | 2.83 2.64 4.80 | -0.01 0.00 0.00 | 0.00 0.00 | 1.97 1.97"]}, "curves_in_HSE06": {"columns": "x | Q in u½Å | the cell's energy in eV above its own minimum, of Sc_In(+1) | of Sc_In(0). Brackets mark a point that the curve leaves out, as one charge's electrons are changing their state there or before it, and a dash one that wasn't obtained.", "points": ["-1.99 | -5.42 | 2.598 | (6.358)", "-1.47 | -4.00 | 1.401 | 4.711", "-0.98 | -2.66 | 0.609 | 3.210", "-0.52 | -1.41 | 0.167 | 1.986", "0.00 | 0.00 | 0.000 | 0.908", "0.25 | 0.68 | 0.034 | 0.525", "0.50 | 1.36 | 0.121 | 0.240", "0.75 | 2.04 | (0.219) | 0.062", "1.00 | 2.72 | (0.240) | 0.000", "1.38 | 3.75 | (0.392) | 0.155", "1.74 | 4.72 | (0.843) | 0.622", "2.08 | 5.65 | (1.630) | 1.428", "2.42 | 6.57 | (2.818) | 2.636"]}, "host_crystal": {"primitive_cell_Å": ["5.0785 5.0785 5.0785", "5.0785 -5.0785 -5.0785", "-5.0785 5.0785 -5.0785"], "supercell_matrix": [[-1, 1, 0], [-1, -1, -2], [-1, -2, -1]], "nearest_image_Å": 14.4, "means_over_directions_in_r²SCAN": {"optical_permittivity": 4.31, "static_permittivity": 10.5, "mean_longitudinal_optical_phonon_meV": 70}, "masses_of_one_band_and_valley_in_HSE06": {"electron": {"density_of_states": 0.22, "harmonic_mean": 0.22}, "hole": {"density_of_states": 5.0, "harmonic_mean": 4.4}}}, "notes_on_the_results": {"notes_with_values_in_HSE06_unless_they_name_another_method": ["In r²SCAN a carrier spread over the cell on relaxing, so there are no values.", "With no defect, this host traps two holes in HSE06 as an O–O bond, and this level is little deeper than that, if at all. "]}, "run_times": ["HSE06 relaxation and search for lower electronic states in our DFT code, 3 runs (160 atoms): 20 to 30 s each on one H200.", "HSE06 in our DFT code: both charges' relaxations, the points of both curves, and the searches for lower electronic states (160 atoms): 209 s on one H200.", "HSE06 relaxation of the perfect supercell, and band edges in the primitive cell, in our DFT code (160 atoms): 18 s on one H200.", "HSE06 electron–phonon couplings with the band edges in our DFT code (160 atoms): 156 s on one H200.", "DD-r²SCAN in our DFT code: both charges' relaxations, the points of both curves, and the searches for lower electronic states (160 atoms): 281 s on one H200.", "DD-r²SCAN relaxation of the perfect supercell, and band edges in the primitive cell, in our DFT code (160 atoms): 17 s on one H100.", "HISS in our DFT code: both charges' relaxations, the points of both curves, and the searches for lower electronic states (160 atoms): 283 s on one H200.", "HISS relaxation of the perfect supercell, and band edges in the primitive cell, in our DFT code (160 atoms): 38 s on one H200.", "r²SCAN in our DFT code: both charges' relaxations, the points of both curves, and the searches for lower electronic states (160 atoms): 641 s on 32 vCPUs (Intel Xeon).", "r²SCAN relaxation of the perfect supercell, and band edges in the primitive cell, in our DFT code (160 atoms): 28 s on 32 vCPUs (AMD EPYC)."]}